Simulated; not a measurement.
{"molecule": "Mo(vinyl)F5", "what": "The cross section and rate for the ionisation of pentafluoro(vinyl)molybdenum by electrons, with its polarisability, in the gas", "formula": "C2H3F5Mo", "ligands": {"vinyl": "vinyl"}, "about": "Each species is calculated as one molecule in vacuum, in its lowest form found. Molecules are chosen to fill series, and some have never been made.", "series": ["The ions of MoF5X, in the gas"], "method": {"structure": "The lowest form found of the neutral, a singlet, from starts that the learned potential OrbMol-v2 proposed. It was relaxed in ωB97X-D3(BJ), in PySCF.", "cross_section": "The binary-encounter-Bethe (BEB) model of Kim and Rudd (Phys. Rev. A 50, 3954), a formula with no fitted constant, on the binding and kinetic energies of Hartree–Fock orbitals from PySCF 2.15.1. Those are in def2-TZVP. The level with the largest share (100%) of the orbital that ωB97X-D3(BJ)'s ion lacks is moved to ωB97M-V's vertical ionisation energy, as is any that lies above that, and the others keep Hartree–Fock's energies, which are often too deep. The rates depend strongly on those levels, so they're rougher than the peak. It's the total over all the ions that a collision gives, but leaves out excitation followed by autoionisation. Orbitals of like energies are listed together. Atoms beyond Ne have that basis uncontracted, and SBKJC core potentials, after Huo and Kim (Chem. Phys. Lett. 319, 576). Ionisation from those cores is left out.", "on_G₀W₀'s_levels": "The same sum, on ωB97X-D3(BJ)'s orbitals in that basis, with their binding energies from PySCF's G₀W₀ (density-fitted, by analytic continuation), and with no level moved. Each estimates a band of the photoelectron spectrum, without spin–orbit coupling, though beyond about 20 eV a real band often breaks up into satellites. Levels that DFT puts deeper than 40 eV only keep DFT's energies, and are marked so. A level's make-up is Löwdin's, in the free atoms' orbitals.", "dipole_and_polarisability": "ωB97M-V without its VV10 term, in PySCF, with all electrons in x2c-TZVPPall and diffuse functions. The polarisability is the electronic part alone, from the dipole in small static fields."}, "checks_against_measurements": ["On 1 measured peak cross section of a transition metal's compound, BEB on Hartree–Fock's levels is off by 0.30 Å² (2.0%), but that is too few to judge. BEB on G₀W₀'s levels is off by 9.7%.", "The rates, and the cross sections away from the peak, aren't checked.", "On 23 measured first photoelectron bands of transition metals' compounds (mostly closed shells), G₀W₀ is off by a mean of 0.25 eV (2.6%) and at most 0.7 eV, which passes the limit of 5% that was set beforehand. Their deeper levels aren't checked.", "On 16 measured polarisabilities (of hydrides, halides, three metallocenes and OsO4), ωB97M-V is off by a mean of 0.31 Å³ (3.6%), which passes the limit of 6% that was set beforehand, as do its trends. It had no case like this one, so this counts as unchecked."], "vertical_ionisation_energy_eV": {"ωB97M-V": 11.16, "PBE0-D3(BJ)": 11.11, "r²SCAN-D4": 10.98, "B2GP-PLYP-D3(BJ)": 11.17}, "Hartree–Fock_orbitals_[binding_eV,kinetic_eV,electrons]": [[12.1, 30.1, 2, "moved to the ionisation energy"], [13.5, 49.0, 2], [16.7, 49.1, 2], [17.1, 88.6, 4], [17.5, 88.6, 2], [17.7, 81.8, 4], [18.0, 85.8, 2], [18.3, 66.4, 2], [18.7, 75.4, 4], [18.7, 82.3, 2], [19.4, 68.2, 2], [20.3, 70.9, 6], [21.2, 73.3, 4], [22.9, 37.2, 2], [29.8, 42.1, 2], [42.7, 107.7, 6], [43.6, 104.7, 4], [58.3, 51.4, 6], [89.9, 33.6, 2], [307.5, 435.9, 4], [716.1, 1013.4, 10]], "BEB_cross_section_Å²": {"12 eV": 0.0875, "15 eV": 0.483, "20 eV": 1.65, "30 eV": 5.36, "50 eV": 9.46, "70 eV": 11.2, "100 eV": 11.9, "200 eV": 10.9, "500 eV": 7.11, "1000 eV": 4.52}, "its_peak": {"eV": 110, "Å²": 12.0}, "BEB_rate_coefficient_for_Maxwellian_electrons_m³_per_s": {"kT = 2 eV": {"value": 7.2e-17, "with_the_methods'_highest_and_lowest_ionisation_energies": [7.2e-17, 7.9e-17]}, "kT = 3 eV": {"value": 7.8e-16, "with_the_methods'_highest_and_lowest_ionisation_energies": [7.8e-16, 8.2e-16]}, "kT = 5 eV": {"value": 7.1e-15, "with_the_methods'_highest_and_lowest_ionisation_energies": [7.1e-15, 7.3e-15]}, "kT = 10 eV": {"value": 5.2e-14, "with_the_methods'_highest_and_lowest_ionisation_energies": [5.2e-14, 5.2e-14]}}, "on_G₀W₀'s_levels": {"G₀W₀_levels_[binding_eV,kinetic_eV,electrons,make-up]": [[11.4, 33.8, 2, "89% C 2p"], [12.0, 51.3, 2, "41% C 2p, 20% F 2p"], [14.3, 92.8, 4, "97% F 2p"], [14.6, 59.9, 2, "45% F 2p, 32% C 2p"], [14.7, 90.6, 2, "99% F 2p"], [15.2, 86.5, 6, "96% F 2p"], [15.8, 75.8, 2, "77% F 2p"], [15.9, 83.8, 2, "97% F 2p"], [16.1, 69.2, 4, "70% F 2p"], [16.9, 61.3, 2, "57% F 2p, 27% C 2p"], [17.4, 70.5, 4, "69% F 2p, 22% Mo 4d"], [17.7, 64.0, 2, "56% F 2p, 22% Mo 4d"], [18.2, 69.0, 2, "66% F 2p, 24% Mo 4d"], [18.2, 76.8, 2, "70% F 2p, 23% Mo 4d"], [20.1, 37.4, 2, "30% C 2s, 28% C 2p"], [25.3, 42.7, 2, "66% C 2s"], [36.3, 109.0, 8, "91% F 2s"], [37.1, 103.8, 2, "85% F 2s"], [51.3, 50.7, 6, "95% Mo 4p", "DFT's"], [78.4, 33.5, 2, "97% Mo 4s", "DFT's"], [280.8, 435.4, 4, "99% C 1s", "DFT's"], [674.5, 1012.9, 10, "100% F 1s", "DFT's"]], "BEB_cross_section_Å²": {"12 eV": 0.0541, "15 eV": 0.591, "20 eV": 2.99, "30 eV": 7.64, "50 eV": 12.3, "70 eV": 14.1, "100 eV": 14.8, "200 eV": 13.2, "500 eV": 8.48, "1000 eV": 5.35}, "its_peak": {"eV": 102, "Å²": 14.8}, "BEB_rate_coefficient_for_Maxwellian_electrons_m³_per_s": {"kT = 2 eV": 1e-16, "kT = 3 eV": 1.2e-15, "kT = 5 eV": 1.1e-14, "kT = 10 eV": 7.3e-14}, "agreement": "Its first level, at 11.43 eV, is 2% above ωB97M-V's vertical ionisation energy. Its peak is 24% above that on Hartree–Fock's levels, and its rate at kT = 3 eV is 53% above theirs."}, "in_ωB97M-V": {"dipole_moment_D": 3.0, "mean_polarisability_Å³": 11.1}, "atoms_in_ωB97X-D3(BJ)_Å": "Mo 0.000 0.000 0.000; C -1.248 -2.402 -1.475; C -0.296 -1.967 -0.667; H -1.285 -3.455 -1.744; H -2.009 -1.756 -1.894; H 0.463 -2.621 -0.251; F 1.753 -0.469 -0.313; F 0.579 1.483 -0.909; F -0.984 1.015 1.168; F 0.332 -0.895 1.574; F -1.478 0.191 -1.070", "run_times": ["ωB97X-D3(BJ) relaxations of a neutral species, with its vibrations, and its single points in four functionals and with spin–orbit coupling, and its ions at that structure, its Hartree–Fock orbitals and its dipole in small fields, in PySCF (11 atoms): 1,106 s on 8 vCPUs (Intel Xeon).", "ωB97X-D3(BJ) single points of a neutral and its cation, with the neutral's Hartree–Fock orbitals and G0W0 levels, in PySCF (11 atoms): 161 s on 8 vCPUs (AMD EPYC)."]}